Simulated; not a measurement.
{"formula": "Ba3Au4Sb4", "space_group": "C2/m", "property": "Mössbauer parameters", "of": {"nucleus": "121Sb"}, "method": {"name": "r²SCAN+rVV10", "program": "dft", "known_error": "In our tests its isomer shifts missed 16 measured ones by 0.5 mm/s on average, and its quadrupole couplings missed 83 measured ones of various elements, three of them Sb's, by 10% in the median."}, "notes": ["The parameters are for atoms at rest. Velocities are for the γ ray of 37.13 keV. The coupling is eQVzz, for the ground level's tabulated quadrupole moment Q of −543 mb (Stone, IAEA, INDC(NDS)-0833, 2021). A site's number counts its element's sites in the structure's order.", "The isomer shift is against InSb, from the density at the nucleus by a straight line that is fitted to the measured shifts of 16 sites. In our tests that line put InSb itself at +0.47 mm/s, and not at zero. How well it ranks similar crystals hasn't been tested.", "Spin–orbit coupling is left out, which can move the gradients at and beside Au and Sb. In our tests it moved some heavy elements' by next to nothing, and Bi's in Bi₂Se₃ by over half.", "Where the asymmetry is near 1, the signs and Vzz's axis say little."], "structure": {"cell": {"a": 27.88, "b": 4.76, "c": 4.861, "beta": 99.57}, "sites": [["Ba", "2a", 0, 0, 0], ["Ba", "4i", 0.3483, 0, 0.8643], ["Au", "4i", 0.0995, 0, 0.606], ["Au", "4i", 0.2525, 0, 0.194], ["Sb", "4i", 0.1977, 0, 0.6431], ["Sb", "4i", 0.4469, 0, 0.4626]], "relaxed_in": "r²SCAN+rVV10", "starting_structure": "a calculated one from the Alexandria database"}, "values": {"sites": {"Sb1": {"isomer_shift_mm_per_s": 0.38, "quadrupole_coupling_mm_per_s": -4.22, "Vzz_1e21_V_per_m2": 9.62, "asymmetry": 0.65, "Vzz_axis": "towards a neighbouring Au"}, "Sb2": {"isomer_shift_mm_per_s": 0.47, "quadrupole_coupling_mm_per_s": 14.16, "Vzz_1e21_V_per_m2": -32.3, "asymmetry": 0.96, "Vzz_axis": "along c"}}, "mean_isomer_shift_mm_per_s": 0.43}, "ground_state": {"method": "r²SCAN+rVV10", "program": "dft", "energy_above_hull_meV_per_atom": 43, "magnetic_order": "none"}, "notes_on_the_results": {"notes": ["By Löwdin's projections, Sb1's valence shell holds 1.64 s and 3.75 p electrons, of which the p orbital along the axis of Vzz holds 1.20 electrons, and the two across it 1.28 each on average; Sb2's valence shell holds 1.59 s and 3.72 p electrons, of which the p orbital along the axis of Vzz holds 1.45 electrons, and the two across it 1.13 each on average. These counts move charge from anions to cations, so they compare only between sites with like neighbours, and to about 0.03 electron. In our tests such counts followed large changes of a gradient, but not always those of about 10%. In a few test crystals an s electron was worth about −19 mm/s of shift, and a p electron +1."]}, "run_times": {"this_property": ["r²SCAN+rVV10 single point with electric field gradients, 2 runs (11 atoms): 13 s (288 k-points) and 25 s (675 k-points) on 16 vCPUs (AMD EPYC).", "r²SCAN+rVV10 single point (11 atoms, 288 k-points): 22 s on 16 vCPUs (AMD EPYC).", "Together these used 16 vCPU-minutes."]}}